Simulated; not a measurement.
{"formula": "MnPd14Sb", "space_group": "P4/mmm", "property": "magnetic ground state among collinear orders", "method": {"name": "r²SCAN", "program": "dft", "known_error": "On metals of V to Ni other than oxides and halides in our tests, it told rightly whether a magnet has a net moment or is an antiferromagnet in 82 of 96, made strong magnets' net moments 14% too large on average, and gave moments to 13 of 22 that have no magnetic order. Its competing phases and elements may have used any of our builds. Put on one zero, their energies agreed within 0.13 meV per atom in nine of ten, but about one magnetic run in fifty ended in another state."}, "notes": ["The moments are spins alone, and a site's is that within a sphere whose radius is about 0.4 of its atom's shortest bond.", "A label such as Pd1 counts that element's sites, in the structure's order.", "The values with spin–orbit coupling rest on a further run, with no atom moved and the spins started along c. All the others leave it out.", "Plain r²SCAN's moments in the antiferromagnetic metals that we tested were about right where the measured ones are large, but 1 to 2 μB too high where those are about 2 μB or less. Plain r²SCAN also gives moments, small or large, to many metals that have no magnetic order."], "caution": "Some of these results are doubtful; see the notes after them.", "values": {"magnetic_order": "antiferromagnetic", "kind_of_order_is_decided_in_this_method": true, "net_moment_μB_per_formula_unit": 0.0, "site_moments_μB": {"Mn": [4.23, -4.23], "Pd1": [0.03, -0.03]}, "with_spin_orbit": {"sizes_of_spin_moments_μB": {"Mn": 4.23}}, "without_it_on_the_same_k_points": {"sizes_of_spin_moments_μB": {"Mn": 4.23}}, "list_of_orders": [{"order": "the ground state's order (spins opposed in all of the Mn–Mn pairs at 5.58 Å and none at 7.80 Å)", "energy_meV_per_magnetic_atom": -11.1}, {"order": "spins opposed in half of the Mn–Mn pairs at 5.58 Å and none at 7.80 Å", "energy_meV_per_magnetic_atom": -6.2}, {"order": "spins opposed in all of the Mn–Mn pairs at 5.58 Å and all at 7.80 Å", "energy_meV_per_magnetic_atom": -2.2}, {"order": "parallel spins", "energy_meV_per_magnetic_atom": 0}]}, "structure": {"cell": {"a": 5.594, "c": 7.767}, "sites": [["Mn", "1a", 0, 0, 0], ["Pd", "1b", 0, 0, 0.5], ["Pd", "1d", 0.5, 0.5, 0.5], ["Pd", "2e", 0, 0.5, 0.5], ["Pd", "2f", 0, 0.5, 0], ["Pd", "8r", 0.2487, 0.2487, 0.2483], ["Sb", "1c", 0.5, 0.5, 0]], "relaxed_in": "r²SCAN", "starting_structure": "a calculated one from the Alexandria database"}, "ground_state": {"method": "r²SCAN", "program": "dft", "energy_above_hull_meV_per_atom": 11}, "notes_on_the_results": {"notes": ["By their coarse meshes of k-points, the list's energies can be several meV off.", "Spins are opposed in all of the Mn–Mn pairs at 5.59 Å and in none at 7.77 Å. The spins form alternating (110) layers, 4.0 Å apart.", "This is the lowest state found from six collinear starts. The list's distances and energies, per Mn, are from rougher runs with fewer k-points, on the structure relaxed from parallel spins. With the two compared states relaxed and with the full k-points, this state lies 4.7 meV per Mn below parallel spins. The list leaves out further states, from +0.9 up."]}}